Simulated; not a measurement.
{"material": "amorphous SiO₂/largely crystalline HfO₂ with an oxide layer of 50% Tl and 50% Y", "family": "dipole layers between amorphous silica and largely crystalline hafnia", "design": {"dopant": "Y", "codopant": "Tl", "share": 50}, "added_cations_1e14_per_cm2": {"Tl": 3.63, "Y": 3.63}, "method": "Learned potentials made this structure. NEP89 quenched the two films, and PET-MAD relaxed them, and then, with every mass set to 25 u, melted the middle of the stack at 5000 K, held it at 3200 K for 4.5 ps, cooled it to 1400 K in 9 ps and then to 100 K, and relaxed it. r²SCAN at 500 eV (PAW, Γ point, dipole correction) then relaxed it for up to 12 steps, towards 0.12 eV/Å. Atoms tagged 0 stayed where the potentials put them, and those tagged 2 moved as one body. The undoped stacks' and crystalline oxides' values were calculated beforehand in the DFT code, with the same PAW files. A threshold shift is the vacuum step of a blank, which is the same stack with a layer of HfO₂, less this stack's.", "check_against_measurements": "This method missed its check: for six elements, differences between mean shifts were 0.32 V off, where 0.25 was allowed and predicting no change gives 0.44. That supports a large change's direction, and not its size. The other quantities are unchecked. No measured shift was compared for Tl. Measured with Y alone, in other stacks: −0.14 V for 0.1 nm of its oxide, and −0.22 V for 0.7 nm (Zheng et al., IEEE Transactions on Electron Devices, 2022).", "limits": "There is no silicon channel, gate metal or fixed charge, and the layer was put at the interface by hand. The potentials have no explicit long-range electrostatics. PET-MAD's energies favour large dipoles more than r²SCAN's do, so it probably exaggerates differences between layers. The slab's free faces can set its gap. The melt's height is fixed by an assumed volume for each oxide, which the added thickness mostly repeats.", "note": "This is one small glass. Its step scatters from glass to glass by 0.6 to 1.2 V, depending on the layer, so only the mean of many is a prediction. A state's shares are as the DFT code divides it among the atoms, and another division would give other shares.", "zero_of_the_shifts": "The blank only adds HfO₂ to HfO₂, which should shift nothing, yet its vacuum step lies 0.26 ± 0.05 V from that of the stack with no layer, for an unknown cause. So the zero of these shifts is unsure by about that much, and those from the blank were mostly more negative than the measured ones.", "threshold_shift_of_all_cells_V": {"mean": -0.823, "standard_error": 0.08, "cells": 124, "mean_from_the_stack_with_no_layer": -0.56}, "r2SCAN": {"vacuum_step_hafnia_less_silica_eV": 0.418, "slab_gap_eV": 2.908, "highest_filled_state_shares": {"Si": 0.02, "O": 0.63, "Hf": 0.02, "Tl": 0.32, "Y": 0.01}, "lowest_empty_state_shares": {"Si": 0.23, "O": 0.54, "Hf": 0.0, "Tl": 0.19, "Y": 0.04}, "threshold_shift_V": -2.439, "largest_force_left_eV_per_angstrom": 0.121, "dopants": {"Tl": {"effective_coordination_number": 3.75, "oxygen_bond_angstrom": 2.67, "share_of_its_oxygens_on_Si": 0.5, "share_of_its_oxygens_on_Hf": 0.5}, "Y": {"effective_coordination_number": 5.75, "oxygen_bond_angstrom": 2.257, "share_of_its_oxygens_on_Si": 0.21, "share_of_its_oxygens_on_Hf": 0.84}}, "Si_O_Si_bridges": 44, "oxygens_on_one_Si": 7, "O_O_bonds": 0}, "structure_from_the_learned_potentials": {"cell_angstrom": [10.5, 10.5, 29.0], "elements": "Si O O Si O O Si O O O O O O O O O O O Si Si O Si O O O O Si Si O O Si O O Si Si O Si O Si Si O O O O Si Si O O O O O O O Si Si O O O Si Si Si O O Si O O O Si O O O Si O Hf Hf O Hf O O O Hf O O Hf O O O O O O Hf Hf Hf O O O O Hf O Hf Hf O O Hf Hf O O Hf O Hf Hf O Hf O Hf O Hf O O O O O Hf O O Hf O O O Hf O O O O O O O O O O O Hf O Hf O Tl Tl O O Y Y Y Y O O O O Tl O Tl", "tags": "1101100101110010011011110110010001000101000001111001001000110110100010101112221221122122211212112222111212211222211211112211221211212112212211121111111111111111", "positions_angstrom": [[3.571, 0.573, 11.312], [10.11, 10.242, 10.097], [6.627, 9.704, 5.449], [0.413, 0.695, 11.153], [0.775, 7.932, 10.523], [6.718, 4.893, 7.643], [4.509, 2.993, 8.356], [5.899, 2.928, 9.217], [7.6, 8.615, 7.741], [1.815, 10.034, 14.363], [3.216, 6.332, 10.048], [4.199, 10.133, 10.065], [5.556, 5.339, 5.306], [1.045, 4.351, 5.967], [8.937, 7.927, 9.704], [8.348, 3.036, 8.306], [1.243, 9.675, 5.58], [7.524, 4.862, 10.152], [8.846, 4.967, 11.171], [0.204, 8.68, 6.357], [3.908, 4.652, 12.097], [3.964, 3.062, 12.72], [2.583, 2.732, 13.4], [9.459, 6.37, 11.863], [4.457, 6.346, 7.426], [5.319, 2.828, 13.61], [2.677, 5.284, 11.236], [7.862, 9.688, 6.526], [9.864, 2.401, 6.27], [9.978, 4.591, 10.068], [4.021, 10.445, 8.466], [7.293, 3.114, 5.858], [2.915, 6.08, 5.333], [0.593, 3.45, 9.876], [3.371, 5.82, 8.488], [4.822, 3.277, 6.777], [7.117, 3.914, 8.887], [10.434, 0.336, 12.65], [1.555, 5.878, 6.222], [7.439, 8.022, 9.19], [3.652, 4.265, 8.906], [3.831, 10.454, 5.346], [1.917, 5.953, 7.804], [3.85, 1.557, 8.555], [6.113, 4.17, 6.304], [3.452, 10.035, 14.322], [6.18, 7.666, 9.938], [0.254, 8.257, 13.148], [3.894, 0.008, 12.79], [1.891, 1.73, 6.198], [5.171, 9.845, 7.484], [7.051, 3.845, 15.825], [8.015, 0.734, 7.015], [0.844, 2.901, 6.703], [0.401, 7.185, 11.935], [9.223, 9.119, 5.848], [2.683, 10.059, 7.63], [0.941, 3.118, 8.316], [10.337, 8.766, 9.512], [0.298, 9.766, 13.846], [2.395, 0.167, 6.144], [1.867, 4.022, 10.65], [4.162, 2.088, 11.339], [8.362, 2.306, 6.836], [1.99, 0.476, 10.982], [4.749, 7.971, 5.427], [0.517, 7.113, 5.965], [4.431, 6.442, 5.812], [8.436, 4.153, 12.482], [0.293, 8.938, 7.964], [0.013, 2.177, 10.684], [5.069, 9.499, 5.885], [4.294, 6.853, 16.386], [6.542, 1.866, 19.55], [8.495, 10.296, 16.584], [3.694, 8.942, 21.874], [4.812, 7.193, 22.163], [6.177, 0.19, 23.636], [9.783, 10.028, 15.056], [3.693, 5.447, 21.875], [4.81, 0.192, 22.161], [7.818, 1.62, 17.064], [10.158, 7.221, 20.101], [7.475, 8.936, 23.264], [3.694, 1.944, 21.873], [9.667, 5.29, 18.117], [8.945, 5.439, 21.875], [6.221, 1.936, 21.677], [8.619, 0.186, 23.686], [9.117, 6.853, 15.786], [5.508, 5.27, 16.282], [2.227, 8.94, 23.268], [8.771, 3.476, 17.257], [3.37, 3.694, 23.687], [1.558, 6.916, 18.555], [5.024, 3.478, 20.054], [8.619, 3.684, 23.685], [4.809, 3.695, 22.161], [8.624, 7.188, 23.692], [7.472, 1.935, 23.262], [3.915, 0.146, 18.211], [7.453, 8.733, 17.4], [2.633, 1.664, 18.636], [2.224, 1.942, 23.263], [0.659, 8.856, 19.373], [0.928, 3.693, 23.637], [8.946, 8.936, 21.874], [8.776, 7.134, 17.689], [7.581, 7.2, 19.587], [10.063, 7.188, 22.166], [10.059, 3.687, 22.162], [0.975, 8.931, 21.684], [7.474, 5.437, 23.264], [5.073, 9.011, 17.914], [6.49, 8.912, 19.482], [3.376, 7.195, 23.694], [0.79, 2.068, 19.446], [7.444, 3.643, 19.078], [4.734, 5.272, 18.352], [4.93, 0.164, 19.985], [6.223, 8.934, 21.68], [6.182, 7.188, 23.637], [0.587, 5.429, 19.531], [2.04, 4.111, 18.992], [6.178, 3.691, 23.635], [2.224, 5.443, 23.267], [10.234, 2.226, 17.831], [0.971, 1.936, 21.679], [5.238, 1.777, 17.958], [3.819, 3.418, 18.388], [6.222, 5.438, 21.679], [5.067, 7.233, 20.045], [0.972, 5.436, 21.681], [0.081, 0.227, 19.986], [9.709, 4.038, 15.62], [3.37, 0.194, 23.686], [8.944, 1.935, 21.871], [7.513, 0.138, 19.502], [0.933, 7.187, 23.642], [0.928, 0.192, 23.637], [10.217, 3.641, 20.137], [6.415, 5.485, 19.501], [2.489, 9.349, 18.695], [10.06, 0.187, 22.162], [6.91, 10.351, 15.356], [7.136, 1.944, 12.117], [1.62, 2.396, 15.462], [3.982, 0.378, 15.673], [1.658, 6.175, 12.178], [5.848, 1.907, 15.666], [3.636, 7.292, 18.35], [8.275, 5.233, 14.495], [5.793, 8.4, 15.731], [6.379, 6.383, 14.79], [9.924, 8.925, 17.826], [4.262, 3.628, 16.408], [7.023, 5.906, 17.527], [1.011, 5.922, 15.757], [4.138, 8.606, 14.378], [5.15, 7.268, 12.352]]}, "structure_after_r2SCAN": {"cell_angstrom": [10.5, 10.5, 29.0], "elements": "Si O O Si O O Si O O O O O O O O O O O Si Si O Si O O O O Si Si O O Si O O Si Si O Si O Si Si O O O O Si Si O O O O O O O Si Si O O O Si Si Si O O Si O O O Si O O O Si O Hf Hf O Hf O O O Hf O O Hf O O O O O O Hf Hf Hf O O O O Hf O Hf Hf O O Hf Hf O O Hf O Hf Hf O Hf O Hf O Hf O O O O O Hf O O Hf O O O Hf O O O O O O O O O O O Hf O Hf O Tl Tl O O Y Y Y Y O O O O Tl O Tl", "tags": "1101100101110010011011110110010001000101000001111001001000110110100010101112221221122122211212112222111212211222211211112211221211212112212211121111111111111111", "positions_angstrom": [[3.681, 0.486, 11.326], [10.232, 10.166, 10.182], [6.627, 9.704, 5.449], [0.54, 0.623, 11.224], [0.717, 7.698, 10.366], [6.718, 4.893, 7.643], [4.509, 2.993, 8.356], [5.899, 2.928, 9.211], [7.6, 8.615, 7.741], [2.0, 9.39, 14.068], [3.227, 6.348, 10.032], [4.283, 10.105, 10.036], [5.556, 5.339, 5.306], [1.045, 4.351, 5.967], [8.833, 8.036, 9.784], [8.348, 3.036, 8.306], [1.243, 9.675, 5.58], [7.518, 4.865, 10.133], [8.886, 4.797, 11.06], [0.204, 8.68, 6.357], [3.972, 4.644, 11.977], [4.016, 3.075, 12.655], [2.603, 2.837, 13.296], [9.454, 6.151, 11.793], [4.457, 6.346, 7.426], [5.399, 2.94, 13.507], [2.699, 5.286, 11.202], [7.862, 9.688, 6.526], [9.864, 2.401, 6.27], [9.977, 4.49, 9.918], [4.021, 10.445, 8.466], [7.293, 3.114, 5.858], [2.915, 6.08, 5.333], [0.636, 3.387, 9.877], [3.371, 5.82, 8.488], [4.822, 3.277, 6.777], [7.117, 3.914, 8.887], [10.618, 0.267, 12.739], [1.555, 5.878, 6.222], [7.376, 8.016, 9.169], [3.652, 4.265, 8.906], [3.831, 10.454, 5.346], [1.917, 5.953, 7.804], [3.85, 1.557, 8.555], [6.113, 4.17, 6.304], [3.629, 9.451, 14.076], [6.05, 7.561, 9.728], [0.056, 8.143, 12.921], [4.069, -0.099, 12.783], [1.891, 1.73, 6.198], [5.171, 9.845, 7.484], [7.322, 3.028, 15.483], [8.015, 0.734, 7.015], [0.844, 2.901, 6.703], [0.348, 7.03, 11.819], [9.223, 9.119, 5.848], [2.683, 10.059, 7.63], [0.941, 3.118, 8.316], [10.317, 8.719, 9.512], [0.396, 9.496, 13.776], [2.395, 0.167, 6.144], [1.878, 4.032, 10.625], [4.23, 2.013, 11.339], [8.362, 2.306, 6.836], [2.105, 0.366, 11.022], [4.749, 7.971, 5.427], [0.517, 7.113, 5.965], [4.431, 6.442, 5.812], [8.608, 3.751, 12.217], [0.293, 8.938, 7.964], [0.148, 2.096, 10.71], [5.069, 9.499, 5.885], [4.459, 6.026, 15.743], [6.708, 1.024, 18.968], [8.662, 9.662, 16.623], [3.846, 8.039, 21.322], [4.963, 6.291, 21.611], [6.328, -0.712, 23.084], [9.992, 9.679, 15.06], [3.844, 4.544, 21.323], [4.961, -0.71, 21.608], [7.692, 0.956, 16.956], [10.284, 6.328, 19.524], [7.626, 8.033, 22.712], [3.846, 1.042, 21.321], [9.733, 4.427, 17.709], [9.096, 4.537, 21.323], [6.372, 1.034, 21.125], [8.77, -0.716, 23.134], [9.504, 6.104, 15.475], [5.66, 4.436, 15.687], [2.378, 8.038, 22.716], [8.93, 2.641, 16.924], [3.522, 2.792, 23.135], [1.713, 6.031, 18.036], [5.147, 2.642, 19.517], [8.77, 2.782, 23.133], [4.96, 2.792, 21.609], [8.775, 6.286, 23.14], [7.623, 1.033, 22.71], [4.036, -0.711, 17.672], [7.64, 7.874, 16.998], [2.765, 0.773, 18.224], [2.375, 1.04, 22.711], [0.885, 7.956, 18.916], [1.079, 2.79, 23.085], [9.097, 8.033, 21.322], [8.977, 6.341, 17.367], [7.702, 6.334, 19.156], [10.214, 6.285, 21.614], [10.21, 2.785, 21.61], [1.126, 8.028, 21.132], [7.626, 4.534, 22.712], [5.213, 8.138, 17.378], [6.602, 8.046, 18.965], [3.527, 6.292, 23.142], [0.895, 1.109, 18.918], [7.59, 2.868, 18.692], [4.863, 4.425, 17.765], [5.163, -0.737, 19.437], [6.374, 8.031, 21.128], [6.334, 6.286, 23.085], [0.738, 4.523, 19.004], [2.088, 3.221, 18.285], [6.329, 2.788, 23.083], [2.375, 4.54, 22.715], [10.167, 1.042, 17.36], [1.122, 1.034, 21.127], [5.289, 0.961, 17.514], [3.931, 2.577, 17.883], [6.373, 4.535, 21.127], [5.166, 6.364, 19.488], [1.123, 4.534, 21.129], [0.234, -0.691, 19.5], [9.971, 3.155, 15.318], [3.521, -0.709, 23.134], [9.095, 1.033, 21.319], [7.739, -0.753, 18.827], [1.084, 6.285, 23.09], [1.08, -0.71, 23.084], [10.364, 2.711, 19.561], [6.525, 4.649, 18.963], [2.657, 8.454, 18.149], [10.211, -0.716, 21.61], [7.122, 9.681, 15.206], [7.076, 1.786, 11.984], [1.645, 1.782, 15.184], [4.097, -0.368, 15.508], [1.657, 6.121, 12.157], [6.027, 1.148, 15.392], [3.797, 6.423, 17.744], [8.604, 4.539, 14.312], [6.085, 7.636, 15.32], [6.706, 5.657, 14.373], [10.071, 8.144, 17.472], [4.416, 2.764, 15.946], [7.144, 5.153, 17.007], [1.389, 5.243, 15.263], [4.442, 8.104, 13.89], [5.712, 6.65, 12.126]]}, "run_times": ["melt and quench of 2 cells with the learned potential PET-MAD, 64 runs (160 atoms): 2,143 to 5,660 s each on 4 vCPUs (AMD EPYC, Intel Xeon).", "r²SCAN relaxation, 124 runs (160 atoms): 97 to 1,588 s each on 16 vCPUs (AMD EPYC, Intel Xeon).", "HSE06 single point, 4 runs (160 atoms): 531 to 1,010 s each on 16 vCPUs (AMD EPYC, Intel Xeon)."]}